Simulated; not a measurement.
{"formula": "BaFe2(SeO3)4", "space_group": "P2/c", "property": "phonon spectrum", "method": {"name": "harmonic phonons by finite displacements in r²SCAN+U", "program": "The DFT code for the forces and phonopy 4.13 for the interpolation, with our own scripts for the force constants and sums", "known_error": "In our tests of r²SCAN on magnetic insulators, mostly with a U, the highest optical frequency at Γ, without any longitudinal shift, was typically 1% from the measured one and at worst 35% (17 crystals), and the entropy, which lacks the spins' part, up to 22% too low (4)."}, "notes": ["The force constants are from frozen waves at 8 distinct wavevectors, on a superlattice that is at least 10 Å across.", "The LO–TO splitting is from Born charges and ε∞ found by perturbation theory with PBEsol+U, on the crystal as relaxed in PBEsol+U, with a U of 3.5 eV on Fe, so the longitudinal modes and the highest frequency are less sure than the rest.", "The sums over the modes are given whether or not the crystal survives to each temperature, and leave out anharmonicity, thermal expansion and the spins' part.", "An instability between the calculated wavevectors could be missed, as could a weak one to a uniform strain.", "The Debye temperature is that of a Debye spectrum with the same mean frequency, and can lie far from the usual one, which rests on the sound waves.", "The dispersion's lines are in the reciprocal axes of the conventional cell, and run from Γ up to the wave that doubles the primitive cell. A point with * is interpolated, which is least sure for the lowest branches, and can make a real mode imaginary. At ζ = 0 the longitudinal modes have their shift for that direction. Only the lowest and the highest modes are listed, and … stands for the rest.", "Wavevectors q are in the reciprocal axes of the conventional cell.", "The remaining notes are on the crystal's structure and ground state.", "In our tests on oxides, the gap in r²SCAN with a U missed measured ones by 0.5 eV on average, and was about as often too wide as too narrow.", "r²SCAN+U can choose the wrong magnetic order, or give one to a crystal that really has none."], "structure": {"cell": {"a": 10.147, "b": 5.262, "c": 13.892, "beta": 130.37}, "sites": [["Ba", "2e", 0, 0.4333, 0.25], ["Fe", "2a", 0, 0, 0], ["Fe", "2b", 0.5, 0.5, 0], ["Se", "4g", 0.2529, 0.4946, 0.095], ["Se", "4g", 0.342, 0.0075, 0.8179], ["O", "4g", 0.0907, 0.3124, 0.9689], ["O", "4g", 0.1382, 0.0784, 0.1852], ["O", "4g", 0.1857, 0.2112, 0.5281], ["O", "4g", 0.2962, 0.2881, 0.852], ["O", "4g", 0.3501, 0.1938, 0.4178], ["O", "4g", 0.4214, 0.4481, 0.099]], "relaxed_in": "r²SCAN+U (U = 2.5 eV on Fe)", "starting_structure": "a measured one from the Crystallography Open Database"}, "values": {"has_imaginary_modes": false, "highest_frequency_cm-1": 853, "optical_frequencies_at_gamma_cm-1": [42, 44, 56, 61, 64, 68, 71, 74, 74, 84, 88, 91, 92, 99, 111, 113, 113, 116, 126, 129, 130, 135, 148, 148, 149, 151, 156, 158, 161, 168, 176, 182, 182, 186, 189, 190, 193, 200, 201, 210, 216, 219, 226, 227, 228, 234, 235, 241, 241, 245, 246, 248, 251, 266, 266, 273, 293, 297, 298, 302, 313, 326, 328, 341, 349, 352, 359, 406, 408, 410, 415, 420, 421, 427, 435, 443, 446, 448, 452, 478, 485, 487, 489, 495, 517, 517, 551, 670, 671, 672, 673, 679, 682, 692, 692, 693, 694, 694, 710, 718, 752, 794, 812, 820, 822, 824, 829, 831, 832, 841, 849], "frequencies_at_zone_boundary_cm-1": {"q = (1/2, 0, 0)": [30, 45, 46, 46, 53, 57, 59, 61, 68, 71, 72, 77, 80, 85, 86, 94, 103, 104, 106, 114, 124, 125, 126, 133, 140, 141, 146, 150, 154, 156, 157, 160, 166, 170, 179, 180, 183, 188, 193, 199, 199, 203, 206, 215, 217, 223, 226, 232, 236, 240, 243, 247, 248, 252, 258, 260, 264, 266, 299, 301, 303, 308, 309, 319, 319, 342, 345, 347, 351, 356, 408, 410, 410, 410, 412, 417, 430, 432, 445, 448, 450, 456, 479, 488, 495, 496, 502, 514, 534, 542, 670, 671, 673, 674, 683, 684, 688, 692, 694, 694, 698, 708, 772, 794, 795, 808, 820, 823, 823, 826, 835, 838, 838, 851], "q = (0, 0, 1/2)": [30, 30, 32, 32, 55, 55, 62, 62, 69, 69, 79, 79, 84, 84, 87, 87, 106, 106, 113, 113, 122, 122, 130, 130, 138, 138, 151, 151, 154, 154, 158, 158, 176, 176, 181, 181, 186, 186, 193, 193, 205, 205, 207, 207, 220, 220, 225, 225, 238, 238, 240, 240, 250, 250, 251, 251, 271, 271, 285, 285, 302, 302, 324, 324, 329, 329, 351, 351, 355, 355, 408, 408, 410, 410, 415, 415, 432, 432, 447, 447, 456, 456, 485, 485, 491, 491, 504, 504, 539, 539, 670, 670, 673, 673, 684, 684, 692, 692, 694, 694, 713, 713, 762, 762, 804, 804, 821, 821, 829, 829, 832, 832, 845, 845], "q = (1/2, 0, 1/2)": [31, 31, 35, 35, 53, 53, 62, 62, 64, 64, 79, 79, 81, 81, 93, 93, 101, 101, 115, 115, 125, 125, 132, 132, 135, 135, 149, 149, 153, 153, 162, 162, 171, 171, 180, 180, 187, 187, 193, 193, 199, 199, 215, 215, 227, 227, 233, 233, 236, 236, 243, 243, 249, 249, 256, 256, 262, 262, 294, 294, 299, 299, 306, 306, 332, 332, 346, 346, 353, 353, 408, 408, 411, 411, 422, 422, 430, 430, 446, 446, 450, 450, 482, 482, 496, 496, 505, 505, 545, 545, 672, 672, 673, 673, 682, 682, 691, 691, 694, 694, 702, 702, 772, 772, 804, 804, 819, 819, 828, 828, 837, 837, 849, 849], "q = (0, 1/2, 0)": [47, 48, 56, 58, 64, 74, 74, 78, 80, 80, 90, 92, 94, 102, 104, 106, 111, 114, 117, 121, 128, 129, 131, 138, 140, 140, 149, 150, 152, 154, 156, 162, 176, 179, 179, 187, 188, 191, 199, 206, 213, 214, 216, 216, 223, 225, 228, 232, 235, 240, 243, 244, 245, 251, 259, 261, 266, 266, 269, 279, 294, 296, 300, 302, 313, 324, 328, 334, 355, 363, 410, 415, 415, 430, 432, 434, 441, 442, 449, 449, 451, 459, 467, 475, 485, 491, 502, 504, 509, 512, 668, 672, 676, 681, 692, 696, 697, 702, 710, 712, 716, 726, 780, 784, 796, 813, 819, 820, 820, 822, 835, 835, 839, 850], "q = (1/2, 1/2, 1/2)": [50, 50, 61, 61, 64, 64, 73, 73, 86, 86, 89, 89, 94, 94, 99, 99, 111, 111, 122, 122, 130, 130, 137, 137, 138, 138, 146, 146, 157, 157, 161, 161, 166, 166, 190, 190, 195, 195, 205, 205, 214, 214, 216, 216, 225, 225, 233, 233, 241, 241, 246, 246, 248, 248, 260, 260, 264, 264, 270, 270, 280, 280, 301, 301, 324, 324, 335, 335, 356, 356, 414, 414, 420, 420, 434, 434, 443, 443, 451, 451, 452, 452, 470, 470, 491, 491, 503, 503, 511, 511, 669, 669, 679, 679, 694, 694, 697, 697, 713, 713, 722, 722, 778, 778, 808, 808, 818, 818, 824, 824, 831, 831, 848, 848], "q = (0, 1/2, 1/2)": [51, 51, 61, 61, 64, 64, 70, 70, 83, 83, 91, 91, 96, 96, 107, 107, 109, 109, 114, 114, 127, 127, 136, 136, 144, 144, 149, 149, 150, 150, 168, 168, 175, 175, 180, 180, 190, 190, 197, 197, 215, 215, 216, 216, 224, 224, 228, 228, 236, 236, 241, 241, 252, 252, 258, 258, 262, 262, 282, 282, 300, 300, 304, 304, 320, 320, 333, 333, 359, 359, 403, 403, 429, 429, 432, 432, 445, 445, 448, 448, 451, 451, 471, 471, 487, 487, 500, 500, 514, 514, 671, 671, 678, 678, 692, 692, 701, 701, 708, 708, 723, 723, 788, 788, 800, 800, 819, 819, 821, 821, 834, 834, 846, 846], "q = (1/2, 1/2, 0)": [53, 56, 58, 59, 62, 68, 70, 77, 78, 83, 88, 89, 91, 94, 99, 104, 107, 109, 117, 124, 126, 129, 131, 138, 143, 144, 144, 146, 158, 159, 160, 162, 169, 169, 184, 190, 191, 195, 204, 204, 206, 212, 219, 219, 227, 228, 229, 230, 238, 240, 243, 244, 249, 252, 255, 259, 260, 263, 276, 279, 281, 288, 305, 308, 325, 325, 326, 342, 356, 359, 402, 405, 425, 426, 440, 440, 440, 440, 443, 448, 450, 454, 468, 472, 488, 493, 493, 503, 510, 518, 669, 673, 677, 679, 691, 695, 696, 701, 712, 713, 717, 728, 772, 787, 808, 810, 815, 822, 824, 825, 828, 831, 838, 853]}, "dispersion_cm-1": {"(ζ, 0, 0)": {"ζ = 0": [0, 0, 0, 42, 44, 56, 61, 64, 68, 72, 74, 74, 84, 88, 92, 94, 99, "…", 831, 831, 832, 841, 849], "ζ = 1/4*": [28, 28, 35, 45, 46, 51, 56, 65, 70, 73, 73, 78, 84, 86, 88, "…", 826, 832, 836, 841, 850], "ζ = 1/2": [30, 45, 46, 46, 53, 57, 59, 61, 68, 71, 72, 77, 80, 85, 86, "…", 826, 835, 838, 838, 851]}, "(0, ζ, 0)": {"ζ = 0": [0, 0, 0, 42, 45, 55, 61, 64, 70, 71, 74, 74, 84, 88, 91, 93, 99, "…", 829, 831, 835, 841, 849], "ζ = 1/4*": [33, 35, 38, 56, 63, 68, 70, 72, 77, 78, 84, 90, 90, 93, 93, "…", 826, 832, 833, 841, 850], "ζ = 1/2": [47, 48, 56, 58, 63, 74, 74, 78, 80, 80, 90, 91, 94, 102, 104, "…", 822, 835, 835, 839, 850]}, "(0, 0, ζ)": {"ζ = 0": [0, 0, 0, 42, 44, 56, 61, 64, 68, 72, 74, 76, 84, 88, 92, 93, 99, "…", 831, 832, 832, 841, 849], "ζ = 1/4*": [14, 18, 35, 39, 43, 54, 57, 67, 69, 71, 75, 78, 84, 87, 91, "…", 830, 832, 833, 842, 848], "ζ = 1/2": [30, 30, 32, 32, 55, 55, 62, 62, 69, 69, 79, 79, 84, 84, 87, 87, 106, 106, 113, 113, 122, 122, 130, 130, 138, 138, 151, 151, 154, 154, "…", 804, 804, 821, 821, 829, 829, 832, 832, 845, 845]}}, "density_of_states": {"bin_width_cm-1": 50, "percent_of_modes": [2, 11, 11, 10, 11, 8, 5, 2, 9, 6, 3, 0, 0, 7, 3, 2, 8, 0]}, "mean_frequency_cm-1": 352, "mean_frequency_by_element_cm-1": {"Ba": 84, "Fe": 242, "Se": 254, "O": 425}, "debye_temperature_of_the_mean_frequency_K": 675, "widest_gap_cm-1": 115, "branch_groups": [{"branches": 70, "range_cm-1": [0, 363], "kinetic_energy_percent": {"O": 49, "Se": 26, "Fe": 16}}, {"branches": 20, "range_cm-1": [402, 552], "kinetic_energy_percent": {"O": 84, "Se": 11}}, {"branches": 12, "range_cm-1": [667, 728], "kinetic_energy_percent": {"O": 83, "Se": 17}}, {"branches": 12, "range_cm-1": [752, 853], "kinetic_energy_percent": {"O": 89, "Se": 11}}], "zero_point_energy_meV_per_atom": 65.5, "vibrational_free_energy_meV_per_atom": {"50 K": 65, "100 K": 63, "200 K": 51, "298 K": 32, "600 K": -63, "1000 K": -244}, "vibrational_entropy_J_per_K_mol_atoms": {"50 K": 2.2, "100 K": 6.8, "200 K": 15.4, "298 K": 22.3, "600 K": 37.2, "1000 K": 49.3}, "isochoric_heat_capacity_J_per_K_mol_atoms": {"50 K": 4.1, "100 K": 9.3, "200 K": 15.6, "298 K": 19.1, "600 K": 23.0, "1000 K": 24.2}, "isochoric_specific_heat_at_298_K_J_per_g_K": 0.479, "mean_on_site_force_constant_N_per_m": {"Ba": 71, "Fe": 235, "Se": 537, "O": 226}, "rms_displacement_along_one_axis_at_298_K_Å": {"Ba": 0.111, "Fe": 0.089, "Se": 0.094, "O": 0.117}, "rms_displacement_along_one_axis_at_0_K_Å": {"Ba": 0.042, "Fe": 0.042, "Se": 0.04, "O": 0.063}, "rms_displacement_by_axis_at_298_K_Å": {"Ba": {"a": 0.101, "b": 0.123, "c": 0.111}, "Fe": {"a": 0.099, "b": 0.079, "c": 0.098}, "Se": {"a": 0.092, "b": 0.092, "c": 0.091}, "O": {"a": 0.119, "b": 0.105, "c": 0.127}}}, "ground_state": {"method": "r²SCAN+U", "program": "dft", "energy_above_hull_meV_per_atom": 0, "magnetic_order": "antiferromagnetic"}, "notes_on_the_results": {"notes": ["The optical frequencies at Γ are without the shift of the longitudinal modes, which takes none above the highest.", "The zone's boundary is listed only where a wave doubles the cell. The softest mode there has 42% of its kinetic energy on Ba, 32% on Se and 23% on O.", "The forces are those of its calculated antiferromagnetic order at 0 K."]}, "run_times": {"this_property": ["r²SCAN+U single point, 272 runs (spin-polarised): from 44 s (76 atoms, 16 k-points) to 6.6 min (152 atoms, 8 k-points) on 16 vCPUs, summing to 11 h.", "PBEsol+U single point, 2 runs (76 atoms, spin-polarised): 27 s (16 k-points) and 52 s (45 k-points) on 16 vCPUs (AMD EPYC).", "PBEsol+U relaxation (76 atoms, 16 k-points, spin-polarised, 7 steps): 69 s on 16 vCPUs (AMD EPYC).", "PBEsol+U single point with band energies, 3 runs (76 atoms, 45 k-points, spin-polarised): from 88 s (bands at 10 k-points) to 3.9 min (bands at 50 k-points) on 16 vCPUs (AMD EPYC), summing to 8.1 min.", "PBEsol+U DFPT permittivity and Born charges with their ground state (76 atoms, 18 k-points, further k-points of its own for the field's response, spin-polarised): 2.8 min on 16 vCPUs (AMD EPYC).", "phonopy, phonon spectrum and thermal properties from given force constants (38 atoms): 30 s on 4 vCPUs (Intel Xeon).", "phonopy, phonon density of states from given force constants (38 atoms): 4 s on 4 vCPUs (Intel Xeon).", "phonopy, phonon dispersion from given force constants (38 atoms): 3 s on 4 vCPUs (Intel Xeon).", "Together these used 187 vCPU-hours."]}}